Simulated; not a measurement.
{"formula": "Rb5(HF2)F4·2H2O", "space_group": "Pccn", "property": "orbital make-up of the electronic states", "method": {"name": "r²SCAN, with Löwdin's projections of the states", "program": "our DFT code", "known_error": "In our tests on 61 crystals, our DFT code and VASP agreed within 0.05 eV on a centre and 1 point on a share nine times in ten, but another choice of orbitals often changes a share by 10 to 60% of itself, and typically moves a centre by 0.1 eV, or by 0.3 for an early metal's d and 0.7 for a metal's p."}, "notes": ["Our DFT code projects the states on free atoms' orbitals, made orthogonal by Löwdin's method, and our own script averages over energy, so counts and shares are approximate.", "A shell's centre is the mean energy of the middle 80% of its filled states, over all its element's atoms, and its marks are the means around their 10% and 90% points. Its count includes its share of the bonds, so a formally empty shell has one too.", "What a shell has below the lowest energy that is counted, as in the 2s bands of N, O and F, is left out, so its count can be short.", "Energies are from the valence-band top, and states are counted down to −12 eV, or −17 for Rb 4p. A shell may have gaps between its marks, so its centre is a mean and needn't be a level. Weight in a distant band can pull a mark far out, and the centre too.", "The shares of the highest filled and the lowest empty state are means over any states that are degenerate with them. Those within 0.3 eV can differ, since a flatter band nearby can outweigh that state.", "These states are calculated without spin–orbit coupling, which would split Rb 4p.", "The remaining notes are on the crystal's structure and ground state.", "The gap in r²SCAN is typically 20 to 30% too narrow, by our tests."], "caution": "Some of these results are doubtful; see the notes after them.", "structure": {"cell": {"a": 11.864, "b": 13.443, "c": 7.05}, "sites": [["Rb", "4c", 0.25, 0.25, 0.1838], ["Rb", "8e", 0.0486, 0.6645, 0.1385], ["Rb", "8e", 0.1588, 0.5171, 0.6067], ["O", "8e", 0.0626, 0.0466, 0.7197], ["H", "4d", 0.25, 0.75, 0.3668], ["H", "8e", 0.0631, 0.0995, 0.8183], ["H", "8e", 0.1079, 0.0698, 0.6094], ["F", "8e", 0.0478, 0.1664, 0.002], ["F", "8e", 0.1757, 0.1021, 0.4307], ["F", "8e", 0.2348, 0.6666, 0.8655]], "relaxed_in": "r²SCAN", "starting_structure": "a calculated one from the Materials Project"}, "values": {"filled_shells": {"Rb 4p": {"electrons_per_atom": 6.0, "centre_eV": -7.58, "lower_mark_eV": -7.8, "upper_mark_eV": -7.2}, "O 2p": {"electrons_per_atom": 5.1, "centre_eV": -2.03, "lower_mark_eV": -5.9, "upper_mark_eV": 0.0}, "H 1s": {"electrons_per_atom": 0.3, "centre_eV": -5.52, "lower_mark_eV": -6.6, "upper_mark_eV": -2.6}, "F 2p": {"electrons_per_atom": 5.8, "centre_eV": -1.05, "lower_mark_eV": -3.4, "upper_mark_eV": -0.3}}, "shares_within_0.3_eV_of_the_valence_band_top_percent": {"O 2p": 57, "F 2p": 40, "the rest": 2}, "shares_within_0.3_eV_of_the_conduction_band_bottom_percent": {"H 1s": 3, "F 2p": 1, "the rest": 95}, "shares_of_the_highest_filled_state_percent": {"O 2p": 67, "F 2p": 31, "the rest": 2}, "shares_of_the_lowest_empty_state_percent": {"H 1s": 3, "the rest": 97}}, "ground_state": {"method": "r²SCAN", "program": "our DFT code", "energy_above_hull_meV_per_atom": 0, "magnetic_order": "none"}, "notes_on_the_results": {"notes": ["The highest energy at which Rb 4p holds most of the states is −7.01 eV, and the next band begins 1.00 eV above that.", "The rest of the states lies in shells that aren't named, such as most elements' outer s, or in no orbital, as between the atoms. At the conduction-band bottom it is so large that the named shells are a poor description. Most metals' empty p shells aren't projected on, so their neighbours' counts and shares take in part of that weight."]}, "run_times": {"this_property": ["Our DFT code, r²SCAN single point with density of states (72 atoms, 36 k-points, 200-point k-mesh for the density of states): 3.2 min on 16 vCPUs (AMD EPYC)."]}}